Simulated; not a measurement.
{"formula": "Sc3Zn2Ga", "space_group": "P-3m1", "property": "orbital make-up of the electronic states", "method": {"name": "r²SCAN, with Löwdin's projections of the states", "program": "our DFT code", "known_error": "In our tests on 61 crystals, our DFT code and VASP agreed within 0.05 eV on a centre and 1 point on a share nine times in ten, but another choice of orbitals often changes a share by 10 to 60% of itself, and typically moves a centre by 0.1 eV, or by 0.3 for an early metal's d and 0.7 for a metal's p."}, "notes": ["Our DFT code projects the states on free atoms' orbitals, made orthogonal by Löwdin's method, and our own script averages over energy, so counts and shares are approximate.", "A shell's centre is the mean energy of the middle 80% of its filled states, over all its element's atoms, and its marks are the means around their 10% and 90% points. Its count includes its share of the bonds, so a formally empty shell has one too.", "In our tests against measurement (in arXiv:1505.05245 and arXiv:2007.11150), r²SCAN put the d states of Zn and Cd 1.6 to 3.2 eV too high.", "Energies are from the Fermi level, and states are counted down to −17 eV. A shell may have gaps between its marks, so its centre is a mean and needn't be a level. Weight in a distant band can pull a mark far out, and the centre too.", "Densities of states are of both spins, and are converged to about 5%, except beside narrow peaks and in dips. Those at the Fermi level are averaged over about 0.1 eV, so beside a steep edge they take in its tail.", "The rest of the states lies in shells that aren't named, such as most elements' outer s, or in no orbital, as between the atoms. Most metals' empty p shells aren't projected on, so their neighbours' counts and shares take in part of that weight.", "The d shell of Sc is wide enough to take in part of the neighbours' states, so its weight in the filled states and at the Fermi level can be too high."], "values": {"filled_shells": {"Sc 3d": {"electrons_per_atom": 2.1, "centre_eV": -1.67, "lower_mark_eV": -5.1, "upper_mark_eV": -0.2}, "Zn 3d": {"electrons_per_atom": 9.9, "centre_eV": -7.32, "lower_mark_eV": -7.5, "upper_mark_eV": -7.2}, "Ga 4s": {"electrons_per_atom": 1.3, "centre_eV": -6.61, "lower_mark_eV": -8.0, "upper_mark_eV": -4.2}, "Ga 4p": {"electrons_per_atom": 3.0, "centre_eV": -2.26, "lower_mark_eV": -5.1, "upper_mark_eV": -0.9}}, "states_at_the_fermi_level_per_eV_per_atom": 0.74, "mean_states_per_eV_per_atom_in_ranges_from_the_fermi_level": {"−1.5 to 0 eV": 0.58, "−0.3 to 0 eV": 0.62, "0 to 0.3 eV": 0.67, "0 to 1.5 eV": 0.81}, "shares_at_the_fermi_level_percent": {"Sc 3d": 83, "Ga 4p": 5, "Zn 3d": 1, "the rest": 12}, "states_at_the_fermi_level_per_eV_per_atom_of_its_element": {"Sc 3d": 1.21, "Zn 3d": 0.022, "Ga 4s": 0.012, "Ga 4p": 0.2}}, "structure": {"cell": {"a": 4.709, "c": 5.783}, "sites": [["Sc", "1a", 0, 0, 0], ["Sc", "2d", "1/3", "2/3", 0.3355], ["Zn", "2d", "1/3", "2/3", 0.8474], ["Ga", "1b", 0, 0, 0.5]], "relaxed_in": "r²SCAN", "starting_structure": "a calculated one from the Alexandria database"}, "ground_state": {"method": "r²SCAN", "program": "our DFT code", "energy_above_hull_meV_per_atom": 0, "magnetic_order": "none"}, "notes_on_the_results": {"notes": ["Within 1.5 eV of the Fermi level the density of states, per eV and atom and averaged over about 0.1 eV, is highest (1.32) at the upper end of that range. Within 1.5 eV of the Fermi level it is lowest (0.30) at +0.65 eV."]}, "run_times": {"this_property": ["Our DFT code, r²SCAN single point with density of states (6 atoms, 486 k-points, 3,072-point k-mesh for the density of states): 10 s on 16 vCPUs (AMD EPYC)."]}}